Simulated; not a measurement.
{"formula": "Sr2CrF8", "space_group": "C2/m", "property": "band gap and magnetic moments under pressure", "method": {"name": "r²SCAN+U (U = 1 eV on Cr), from cells of slightly less and more volume with the shape and atoms relaxed, at 0 K", "program": "dft", "known_error": "In our tests of r²SCAN on nine mostly stiff crystals without moments, the gap's dE/d ln V was on average 1.0 eV from the measured one and its dE/dP 7 meV per GPa, though a soft crystal's error per GPa can be many times that, and those tests say nothing of a magnet's slopes."}, "notes": ["The remaining notes are on the crystal's structure and ground state.", "In our tests on five chlorides and bromides, the gap in r²SCAN with a U was up to 1.5 eV too narrow. We have tested no fluoride, whose gap may be several eV too narrow.", "r²SCAN+U can choose the wrong magnetic order, or give one to a crystal that really has none."], "caution": "Some of these results are doubtful; see the notes after them.", "structure": {"cell": {"a": 9.916, "b": 7.504, "c": 4.685, "beta": 110.28}, "sites": [["Sr", "4i", 0.3366, 0, 0.6396], ["Cr", "2a", 0, 0, 0], ["F", "4i", 0.1114, 0, 0.7732], ["F", "4i", 0.4062, 0, 0.1901], ["F", "8j", 0.12, 0.171, 0.2487]], "relaxed_in": "r²SCAN+U (U = 1 eV on Cr)", "starting_structure": "a calculated one from the Alexandria database"}, "values": {"gap_slope_with_pressure_meV_per_GPa": -4.4, "gap_slope_with_log_volume_eV": 0.27, "least_direct_gap_slope_with_log_volume_eV": 0.25, "log_moment_slope_with_log_volume": 0.07, "hydrostatic_bulk_modulus_GPa": 62.1}, "ground_state": {"method": "r²SCAN+U", "program": "dft", "energy_above_hull_meV_per_atom": 17, "band_gap_eV": 1.02, "magnetic_order": "ferromagnetic", "kind_of_order_is_decided_in_this_method": false}, "notes_on_the_results": {"notes": ["With 2% less and more volume (steps of 0.02 in ln V), and the shape and atoms relaxed, in the same magnetic order, the pressure changes by +1.32 and −1.17 GPa, which is a bulk modulus of 62.1 GPa. Each 1% of volume changes a by 0.32%, b by 0.44% and c by 0.28%, and the angles too.", "The r²SCAN+U gap changes by −5 meV when squeezed and by +5 meV when stretched, so dE/d ln V is 0.27 eV and dE/dP is −4.4 meV per GPa.", "The least direct gap changes by −5 meV when squeezed and by +5 meV when stretched, so its dE/d ln V is 0.25 eV and its dE/dP is −4.0 meV per GPa.", "The integral of the spin density's size, which is 0.21 μB per atom, changes by −0.14% when squeezed and by +0.13% when stretched, so d ln m/d ln V is 0.07. The net moment doesn't change.", "Its elastic constants didn't settle whether the structure is mechanically stable, and these results are for it with its symmetry kept.", "A slope of under 1 eV in the volume is within the method's error, so even its sign is unsure.", "The remaining notes are on the crystal's structure and ground state.", "The magnetic order is undecided, since the lowest states are too close to rank with confidence.", "The gap depends on the order: in r²SCAN+U and on the same k-points, another state, with opposed spins and no net moment, has a gap that is 0.14 eV wider."]}, "run_times": {"this_property": ["r²SCAN+U relaxation in a fixed cell, 7 runs (11 atoms, 256 k-points, spin-polarised): from 18 s (2 steps) to 29 s (5 steps) on 16 vCPUs, summing to 2.9 min.", "r²SCAN+U single point with band energies, 3 runs (11 atoms, 256 k-points, spin-polarised): from 12 s (bands at 68 k-points) to 15 s (bands at 72 k-points) on 16 vCPUs, summing to 42 s.", "Together these used 58 vCPU-minutes."]}}